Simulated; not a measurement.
{"formula": "TiWSi", "space_group": "Pnma", "property": "relaxed structure and formation energy", "method": {"name": "r²SCAN", "program": "dft", "known_error": "On alloys and other crystals with few anions or none in our tests, it missed measured formation enthalpies by 0.05 eV per atom and volumes by 1.5% on average. Its competing phases and elements may have used any of our builds. Put on one zero, their energies agreed within 0.13 meV per atom in nine of ten, but about one magnetic run in fifty ended in another state."}, "notes": ["A learned potential took the relaxation's first steps, and DFT finished it. No distortion of lower symmetry was looked for, except any that an order of spins or orbitals brings, so the crystal may be unstable against one.", "The values with spin–orbit coupling rest on a further run, with no atom moved. All the others leave it out.", "The hull is built from a list of measured and predicted phases of these elements, in the same method. Most of those were relaxed by a learned potential and then loosely by DFT, which in a few left the potential's cell as it was.", "In our tests the cohesive energies of 22 transition metals missed by 0.4 eV per atom on average, and a compound carries its elements' errors in proportion.", "The states at the Fermi level are averaged over about 0.1 eV.", "The formation energy is relative to ω-Ti (lower in r²SCAN than its usual form), bcc W and diamond Si.", "Our list of phases has no other structure of this formula, so none was compared."], "structure": {"cell": {"a": 6.705, "b": 3.369, "c": 8.057}, "sites": [["Ti", "4c", 0.0449, 0.25, 0.1676], ["W", "4c", 0.1356, 0.25, 0.5631], ["Si", "4c", 0.2491, 0.25, 0.8591]], "relaxed_in": "r²SCAN", "before_relaxation": {"source": "a calculated one from the Alexandria database", "space_group": "Pnma", "cell": {"a": 6.751, "b": 3.368, "c": 8.098}, "sites": [["Ti", "4c", 0.0447, 0.25, 0.1664], ["W", "4c", 0.1354, 0.25, 0.5635], ["Si", "4c", 0.249, 0.25, 0.8588]]}}, "values": {"formation_energy_eV_per_atom": -0.573, "energy_above_hull_meV_per_atom": 10, "cohesive_energy_eV_per_atom": 6.35, "band_gap_eV": 0.0, "states_at_fermi_level_per_eV_per_atom": 0.42, "unenhanced_sommerfeld_coefficient_mJ_per_K2_per_mol_of_atoms": 0.99, "density_g_per_cm3": 9.48, "volume_Å3_per_atom": 15.17, "magnetic_order": "none", "formation_energy_with_spin_orbit_eV_per_atom": -0.563, "band_gap_with_spin_orbit_eV": 0.0, "states_at_fermi_level_with_spin_orbit_per_eV_per_atom": 0.41, "dimensions_of_bonding": 3, "is_polar": false, "nearest_neighbours_Å": {"W–Si": 2.48, "Ti–Si": 2.6}, "neighbours": {"Ti": "5 Si (2 at 2.60, 2 at 2.67 and 1 at 2.84 Å), 6 W at 2.85 to 3.31 Å and 4 Ti (2 at 3.24 and 2 at 3.37 Å)", "W": "4 Si (2 at 2.48, 1 at 2.50 and 1 at 2.67 Å), 4 W (2 at 2.68 and 2 at 3.37 Å) and 6 Ti at 2.85 to 3.31 Å", "Si": "4 W (2 at 2.48, 1 at 2.50 and 1 at 2.67 Å) and 5 Ti (2 at 2.60, 2 at 2.67 and 1 at 2.84 Å)"}, "shortest_distances_of_other_pairs_Å": {"Si–Si": 3.37}, "lowest_mixture_of_other_formulas": [{"formula": "Ti2WSi2", "space_group": "P4/mbm", "share_of_atoms": 0.833, "formation_energy_eV_per_atom": -0.7, "structure_is_from": "Alexandria"}, {"formula": "W", "share_of_atoms": 0.167}], "energy_above_that_mixture_meV_per_atom": 10}, "notes_on_the_results": {"notes": ["The relaxed crystal is itself among the listed phases, one built by analogy with a form of HfWSi.", "No lower state came from starting with parallel or opposed spins."]}, "run_times": {"relaxation_and_ground_state": ["The learned potential PET-MAD, first guess at the structure, which DFT may not use (12 atoms): 18 s on 4 vCPUs (AMD EPYC).", "r²SCAN single point, 8 runs (12 atoms): from 10 s (192 k-points, light settings) to 39 s (192 k-points, spin-polarised, light settings) on 4 vCPUs (AMD EPYC), summing to 2.8 min.", "r²SCAN single point, 3 runs (spin-polarised, light settings): from 9 s (12 atoms, 192 k-points) to 22 s (24 atoms, 96 k-points) on 16 vCPUs (AMD EPYC), summing to 51 s.", "r²SCAN relaxation, 2 runs (12 atoms, 5 steps): 10 s (480 k-points) and 11 s (192 k-points) on 16 vCPUs (AMD EPYC).", "r²SCAN single point with band energies (12 atoms, 240 k-points, bands at 226 k-points): 11 s on 16 vCPUs (AMD EPYC).", "r²SCAN single point with density of states (12 atoms, 108 k-points, 864-point k-mesh for the density of states): 10 s on 16 vCPUs (AMD EPYC).", "r²SCAN+SOC single point with density of states (12 atoms, 108 k-points, 864-point k-mesh for the density of states): 25 s on 16 vCPUs (AMD EPYC).", "Together these used 44 vCPU-minutes."]}}